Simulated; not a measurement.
{"series": "Wet etching of Cd(OH)(H₂O)₂–SeH, with 3 further water molecules", "what_changes": "the etchant", "about": "These values are gathered from the members' own records, and the series may have further members that aren't given here. A pair of members is compared in the methods that have both. The methods disagree on it if two put it in opposite orders, each by more than any stated margin, and it's otherwise too close to tell if one is within that margin. Signs are counted likewise. A percentage is null where the mean size is within the margin. Agreement between methods doesn't show that they're right.", "quantities": [{"quantity": "the free-energy barrier at 25 °C, in kJ/mol, as the largest rise from the separate reactants, their complex or an intermediate", "methods_and_checks": ["Each cluster is a free molecule, whose name gives the bond that breaks after a dash, or as atoms 1 and 2 of its SMILES, and one step's rate isn't a film's etch rate. The functionals' values are def2-TZVPD single points by PySCF 2.15.1, in SMD water unless another continuum is named, on B3LYP-D4's structures, which a learned potential proposed, and with B3LYP-D4's vibrations. Any CCSD(T) is Psi4 1.11's DLPNO, with MP2's correction to the basis limit and ωB97M-V's solvation. The separate reactants are the cluster alone, and the etchant with its waters, each at 1 mol/L but for water, which is pure. Every method's barrier is along the path whose top is the lowest found by ωB97M-V, though it may start from a minimum beside that path, and every method's highest free energy is on that same path, which needn't be the lowest by the other methods. These calculations missed their check against measurements. ωB97M-V's barriers are 13 kJ/mol (17%) off on average for molecules in water, and order 49 of 53 clearly different pairs rightly, but its differences are about as far off as the measured ones are large. Against films' etch rates it's 27 kJ/mol (30%) off for Si, Ge and their compounds, and 44 (54%) too low for metals' oxides. It orders only 24 of 35 clear pairs of films rightly, and wrongly makes nitride faster than silica in dilute HF, and Ge slower than Si in H₂O₂.", "A metal starts with at most four neighbours here, fewer than it has in many solids, and so may react far more easily than its film. Its levels include its uptake of water, which is taken to be fast, so they aren't like for like with a nonmetal's. It can take up only the case's own few waters, which it shares with any second metal, so it may still have too few.", {"for": ["OH⁻", "H₃O⁺ (hydrolysis)"], "about": "Water's own path also runs in such a bath, so a barrier above water's doesn't mean that this etchant slows the step."}, {"for": ["HCl", "HBr"], "about": "The etchant's parts start together, and the cost of bringing them together from a dilute bath is left out."}, {"for": ["H₂O₂, as an oxidant"], "about": "In our oxidations by peroxides, ωB97M-V is on average 14 kJ/mol (about 12% of the barrier) above CCSD(T) at 100 highest saddles whose O–O is over 1.7 Å, by up to 49, but on average level with it at 292 shorter ones. So a barrier with a long O–O is probably too high, and its choice between two mechanisms with unlike O–O lengths is unreliable."}, {"for": ["H₂O₂, as an oxidant", "Br₂, as an oxidant"], "about": "The products' complex is the lowest oxidised form that was found, which may lie further steps beyond the last saddle."}], "members": [{"member": "water", "note": "Hydrolysis.", "ωB97M-V": 55.1, "PBE0-D3(BJ)": 63.6, "r²SCAN-D4": 56.5, "LC-ωPBE-D3(BJ)": 54.5, "ωB97M-V in C-PCM": 64.9}, {"member": "OH⁻", "note": "Hydrolysis.", "ωB97M-V": 57.8, "PBE0-D3(BJ)": 62.1, "r²SCAN-D4": 61.6, "LC-ωPBE-D3(BJ)": 57.3, "ωB97M-V in C-PCM": 72.0}, {"member": "H₃O⁺ (hydrolysis)", "note": "Hydrolysis. Its record lists a doubt.", "ωB97M-V": 48.8, "PBE0-D3(BJ)": 51.4, "r²SCAN-D4": 48.7, "LC-ωPBE-D3(BJ)": 48.9, "ωB97M-V in C-PCM": 53.9}, {"member": "HF", "note": "Binding first.", "ωB97M-V": 60.4, "PBE0-D3(BJ)": 76.3, "r²SCAN-D4": 62.4, "LC-ωPBE-D3(BJ)": 65.2, "ωB97M-V in C-PCM": 64.4}, {"member": "H₃PO₄", "note": "Direct.", "ωB97M-V": 43.5, "PBE0-D3(BJ)": 57.4, "r²SCAN-D4": 48.8, "LC-ωPBE-D3(BJ)": 47.7, "ωB97M-V in C-PCM": 49.2}, {"member": "HCl", "note": "Binding first. Its zero leaves out the coming together of Cl⁻ and H₃O⁺ from a dilute bath, whose free energy is +22 kJ/mol by ωB97M-V at 1 mol/L, from three waters round each.", "ωB97M-V": 47.8, "PBE0-D3(BJ)": 58.9, "r²SCAN-D4": 50.3, "LC-ωPBE-D3(BJ)": 49.1, "ωB97M-V in C-PCM": 48.4}, {"member": "HBr", "note": "Binding first. Its zero leaves out the coming together of Br⁻ and H₃O⁺ from a dilute bath, whose free energy is +25 kJ/mol by ωB97M-V at 1 mol/L, from three waters round each.", "ωB97M-V": 48.5, "PBE0-D3(BJ)": 59.8, "r²SCAN-D4": 50.6, "LC-ωPBE-D3(BJ)": 50.3, "ωB97M-V in C-PCM": 51.1}, {"member": "H₂O₂, as an oxidant", "note": "Oxidation in several steps. Its record lists a doubt.", "ωB97M-V": 115.5, "PBE0-D3(BJ)": 102.9, "r²SCAN-D4": 59.9, "LC-ωPBE-D3(BJ)": 140.7, "ωB97M-V in C-PCM": 125.5}, {"member": "Br₂, as an oxidant", "note": "Oxidation in several steps. Its record lists a doubt.", "ωB97M-V": 11.3, "PBE0-D3(BJ)": 14.0, "r²SCAN-D4": 23.3, "LC-ωPBE-D3(BJ)": 8.2, "ωB97M-V in C-PCM": 9.8}], "agreement": {"margin": 4.0, "all methods": {"on_each_member's_sign": {"agree": 9, "disagree": 0}, "on_each_pair's_order": {"agree": 21, "disagree": 3, "too_close_to_tell": 12}}, "PBE0-D3(BJ) against ωB97M-V": {"on_each_member's_sign": {"agree": 9, "disagree": 0}, "on_each_pair's_order": {"agree": 25, "disagree": 1, "too_close_to_tell": 10}, "mean_difference": 6.41, "mean_absolute_difference_as_percent_of_the_mean_size": 17.0, "mean_absolute_difference_in_changes_between_members_as_percent_of_their_mean_size": 34.8}, "r²SCAN-D4 against ωB97M-V": {"on_each_member's_sign": {"agree": 9, "disagree": 0}, "on_each_pair's_order": {"agree": 25, "disagree": 0, "too_close_to_tell": 11}, "mean_difference": -2.96, "mean_absolute_difference_as_percent_of_the_mean_size": 17.4, "mean_absolute_difference_in_changes_between_members_as_percent_of_their_mean_size": 59.1}, "LC-ωPBE-D3(BJ) against ωB97M-V": {"on_each_member's_sign": {"agree": 9, "disagree": 0}, "on_each_pair's_order": {"agree": 28, "disagree": 0, "too_close_to_tell": 8}, "mean_difference": 3.69, "mean_absolute_difference_as_percent_of_the_mean_size": 8.5, "mean_absolute_difference_in_changes_between_members_as_percent_of_their_mean_size": 28.4}, "ωB97M-V in C-PCM against ωB97M-V": {"on_each_member's_sign": {"agree": 9, "disagree": 0}, "on_each_pair's_order": {"agree": 28, "disagree": 0, "too_close_to_tell": 8}, "mean_difference": 5.61, "mean_absolute_difference_as_percent_of_the_mean_size": 10.9, "mean_absolute_difference_in_changes_between_members_as_percent_of_their_mean_size": 21.7}}}, {"quantity": "the path's highest free energy above the separate reactants at 25 °C, in kJ/mol", "methods_and_checks": ["Each cluster is a free molecule, whose name gives the bond that breaks after a dash, or as atoms 1 and 2 of its SMILES, and one step's rate isn't a film's etch rate. The functionals' values are def2-TZVPD single points by PySCF 2.15.1, in SMD water unless another continuum is named, on B3LYP-D4's structures, which a learned potential proposed, and with B3LYP-D4's vibrations. Any CCSD(T) is Psi4 1.11's DLPNO, with MP2's correction to the basis limit and ωB97M-V's solvation. The separate reactants are the cluster alone, and the etchant with its waters, each at 1 mol/L but for water, which is pure. Every method's barrier is along the path whose top is the lowest found by ωB97M-V, though it may start from a minimum beside that path, and every method's highest free energy is on that same path, which needn't be the lowest by the other methods. These calculations missed their check against measurements. ωB97M-V's barriers are 13 kJ/mol (17%) off on average for molecules in water, and order 49 of 53 clearly different pairs rightly, but its differences are about as far off as the measured ones are large. Against films' etch rates it's 27 kJ/mol (30%) off for Si, Ge and their compounds, and 44 (54%) too low for metals' oxides. It orders only 24 of 35 clear pairs of films rightly, and wrongly makes nitride faster than silica in dilute HF, and Ge slower than Si in H₂O₂.", "A metal starts with at most four neighbours here, fewer than it has in many solids, and so may react far more easily than its film. Its levels include its uptake of water, which is taken to be fast, so they aren't like for like with a nonmetal's. It can take up only the case's own few waters, which it shares with any second metal, so it may still have too few.", {"for": ["OH⁻", "H₃O⁺ (hydrolysis)"], "about": "Water's own path also runs in such a bath, so a barrier above water's doesn't mean that this etchant slows the step."}, {"for": ["HCl", "HBr"], "about": "The etchant's parts start together, and the cost of bringing them together from a dilute bath is left out."}, {"for": ["H₂O₂, as an oxidant"], "about": "In our oxidations by peroxides, ωB97M-V is on average 14 kJ/mol (about 12% of the barrier) above CCSD(T) at 100 highest saddles whose O–O is over 1.7 Å, by up to 49, but on average level with it at 292 shorter ones. So a barrier with a long O–O is probably too high, and its choice between two mechanisms with unlike O–O lengths is unreliable."}, {"for": ["H₂O₂, as an oxidant", "Br₂, as an oxidant"], "about": "The products' complex is the lowest oxidised form that was found, which may lie further steps beyond the last saddle."}], "members": [{"member": "water", "ωB97M-V": 49.8, "PBE0-D3(BJ)": 50.7, "r²SCAN-D4": 40.0, "LC-ωPBE-D3(BJ)": 52.2, "ωB97M-V in C-PCM": 43.9}, {"member": "OH⁻", "ωB97M-V": 37.7, "PBE0-D3(BJ)": 38.4, "r²SCAN-D4": 31.2, "LC-ωPBE-D3(BJ)": 44.0, "ωB97M-V in C-PCM": 24.4}, {"member": "H₃O⁺ (hydrolysis)", "ωB97M-V": -7.8, "PBE0-D3(BJ)": 6.6, "r²SCAN-D4": -3.7, "LC-ωPBE-D3(BJ)": 2.2, "ωB97M-V in C-PCM": -18.4}, {"member": "HF", "ωB97M-V": 15.6, "PBE0-D3(BJ)": 30.8, "r²SCAN-D4": 15.2, "LC-ωPBE-D3(BJ)": 23.8, "ωB97M-V in C-PCM": 9.4}, {"member": "H₃PO₄", "ωB97M-V": -14.8, "PBE0-D3(BJ)": -2.6, "r²SCAN-D4": -16.0, "LC-ωPBE-D3(BJ)": -8.1, "ωB97M-V in C-PCM": -23.3}, {"member": "HCl", "ωB97M-V": -42.6, "PBE0-D3(BJ)": -31.4, "r²SCAN-D4": -34.4, "LC-ωPBE-D3(BJ)": -36.2, "ωB97M-V in C-PCM": -53.1}, {"member": "HBr", "ωB97M-V": -45.1, "PBE0-D3(BJ)": -35.4, "r²SCAN-D4": -38.4, "LC-ωPBE-D3(BJ)": -39.2, "ωB97M-V in C-PCM": -54.1}, {"member": "H₂O₂, as an oxidant", "ωB97M-V": 109.1, "PBE0-D3(BJ)": 92.8, "r²SCAN-D4": 41.0, "LC-ωPBE-D3(BJ)": 137.0, "ωB97M-V in C-PCM": 101.8}, {"member": "Br₂, as an oxidant", "ωB97M-V": 11.3, "PBE0-D3(BJ)": 6.4, "r²SCAN-D4": 9.4, "LC-ωPBE-D3(BJ)": 8.2, "ωB97M-V in C-PCM": -4.1}], "agreement": {"margin": 4.0, "all methods": {"on_each_member's_sign": {"agree": 6, "disagree": 2, "too_close_to_tell": 1}, "on_each_pair's_order": {"agree": 33, "disagree": 0, "too_close_to_tell": 3}}, "PBE0-D3(BJ) against ωB97M-V": {"on_each_member's_sign": {"agree": 7, "disagree": 1, "too_close_to_tell": 1}, "on_each_pair's_order": {"agree": 34, "disagree": 0, "too_close_to_tell": 2}, "mean_difference": 4.79, "mean_absolute_difference_as_percent_of_the_mean_size": 25.6, "mean_absolute_difference_in_changes_between_members_as_percent_of_their_mean_size": 21.2}, "r²SCAN-D4 against ωB97M-V": {"on_each_member's_sign": {"agree": 8, "disagree": 0, "too_close_to_tell": 1}, "on_each_pair's_order": {"agree": 34, "disagree": 0, "too_close_to_tell": 2}, "mean_difference": -7.66, "mean_absolute_difference_as_percent_of_the_mean_size": 32.0, "mean_absolute_difference_in_changes_between_members_as_percent_of_their_mean_size": 36.9}, "LC-ωPBE-D3(BJ) against ωB97M-V": {"on_each_member's_sign": {"agree": 8, "disagree": 0, "too_close_to_tell": 1}, "on_each_pair's_order": {"agree": 35, "disagree": 0, "too_close_to_tell": 1}, "mean_difference": 7.86, "mean_absolute_difference_as_percent_of_the_mean_size": 23.0, "mean_absolute_difference_in_changes_between_members_as_percent_of_their_mean_size": 14.8}, "ωB97M-V in C-PCM against ωB97M-V": {"on_each_member's_sign": {"agree": 8, "disagree": 1}, "on_each_pair's_order": {"agree": 35, "disagree": 0, "too_close_to_tell": 1}, "mean_difference": -9.63, "mean_absolute_difference_as_percent_of_the_mean_size": 26.0, "mean_absolute_difference_in_changes_between_members_as_percent_of_their_mean_size": 6.6}}}, {"quantity": "the free energy of the whole reaction with the neutral reagent, between separate molecules with no explicit water at 25 °C, in kJ/mol", "methods_and_checks": ["Each cluster is a free molecule, whose name gives the bond that breaks after a dash, or as atoms 1 and 2 of its SMILES, and one step's rate isn't a film's etch rate. The functionals' values are def2-TZVPD single points by PySCF 2.15.1, in SMD water unless another continuum is named, on B3LYP-D4's structures, which a learned potential proposed, and with B3LYP-D4's vibrations. Any CCSD(T) is Psi4 1.11's DLPNO, with MP2's correction to the basis limit and ωB97M-V's solvation. The separate reactants are the cluster alone, and the etchant with its waters, each at 1 mol/L but for water, which is pure.", "Against eight measured equilibria, ωB97M-V's net reactions are 28 kJ/mol (109%) too favourable for the four in which HF replaces a borate's OH, and 6 (47%) off on average for the rest.", {"for": ["HF"], "about": "Against the NBS tables (Wagman et al., J. Phys. Chem. Ref. Data 11, Suppl. 2, 1982), ωB97M-V in SMD hydrates a lone HF 14 kJ/mol (43%) too weakly, and a water 4 kJ/mol (16%) too strongly, which by itself makes the side with HF too high."}], "members": [{"member": "water", "ωB97M-V": 86.1, "PBE0-D3(BJ)": 94.0, "r²SCAN-D4": 85.1, "LC-ωPBE-D3(BJ)": 86.3, "CCSD(T)": 86.3, "ωB97M-V in C-PCM": 93.1}, {"member": "HF", "ωB97M-V": 41.1, "PBE0-D3(BJ)": 51.3, "r²SCAN-D4": 41.6, "LC-ωPBE-D3(BJ)": 37.8, "CCSD(T)": 45.9, "ωB97M-V in C-PCM": 48.0}, {"member": "H₃PO₄", "note": "The form of O=P(O)(O)[O][Cd]([OH])(<-[OH2])<-[OH2] that is used has O(P) and OH₂(Cd) in place of the named form's OH(Cd) and OH(P), since none was found that is clearly lower by ωB97M-V.", "ωB97M-V": 7.7, "PBE0-D3(BJ)": 13.6, "r²SCAN-D4": 9.0, "LC-ωPBE-D3(BJ)": 2.9, "CCSD(T)": 11.8, "ωB97M-V in C-PCM": 30.6}, {"member": "HCl", "ωB97M-V": -28.9, "PBE0-D3(BJ)": -23.4, "r²SCAN-D4": -26.6, "LC-ωPBE-D3(BJ)": -27.0, "CCSD(T)": -26.8, "ωB97M-V in C-PCM": -25.1}, {"member": "HBr", "ωB97M-V": -48.2, "PBE0-D3(BJ)": -44.0, "r²SCAN-D4": -45.4, "LC-ωPBE-D3(BJ)": -46.6, "CCSD(T)": -46.8, "ωB97M-V in C-PCM": -44.1}, {"member": "H₂O₂, as an oxidant", "ωB97M-V": -124.0, "PBE0-D3(BJ)": -117.0, "r²SCAN-D4": -123.6, "LC-ωPBE-D3(BJ)": -124.3, "CCSD(T)": -132.8, "ωB97M-V in C-PCM": -110.9}, {"member": "Br₂, as an oxidant", "ωB97M-V": -114.0, "PBE0-D3(BJ)": -109.7, "r²SCAN-D4": -110.9, "LC-ωPBE-D3(BJ)": -113.0, "CCSD(T)": -111.7, "ωB97M-V in C-PCM": -106.1}], "agreement": {"margin": 4.0, "all methods": {"on_each_member's_sign": {"agree": 6, "disagree": 0, "too_close_to_tell": 1}, "on_each_pair's_order": {"agree": 21, "disagree": 0}}, "PBE0-D3(BJ) against ωB97M-V": {"on_each_member's_sign": {"agree": 7, "disagree": 0}, "on_each_pair's_order": {"agree": 21, "disagree": 0}, "mean_difference": 6.43, "mean_absolute_difference_as_percent_of_the_mean_size": 10.0, "mean_absolute_difference_in_changes_between_members_as_percent_of_their_mean_size": 2.7}, "r²SCAN-D4 against ωB97M-V": {"on_each_member's_sign": {"agree": 7, "disagree": 0}, "on_each_pair's_order": {"agree": 21, "disagree": 0}, "mean_difference": 1.34, "mean_absolute_difference_as_percent_of_the_mean_size": 2.5, "mean_absolute_difference_in_changes_between_members_as_percent_of_their_mean_size": 1.9}, "LC-ωPBE-D3(BJ) against ωB97M-V": {"on_each_member's_sign": {"agree": 6, "disagree": 0, "too_close_to_tell": 1}, "on_each_pair's_order": {"agree": 21, "disagree": 0}, "mean_difference": -0.529, "mean_absolute_difference_as_percent_of_the_mean_size": 2.9, "mean_absolute_difference_in_changes_between_members_as_percent_of_their_mean_size": 3.1}, "CCSD(T) against ωB97M-V": {"on_each_member's_sign": {"agree": 7, "disagree": 0}, "on_each_pair's_order": {"agree": 21, "disagree": 0}, "mean_difference": 0.871, "mean_absolute_difference_as_percent_of_the_mean_size": 5.3, "mean_absolute_difference_in_changes_between_members_as_percent_of_their_mean_size": 5.0}, "ωB97M-V in C-PCM against ωB97M-V": {"on_each_member's_sign": {"agree": 7, "disagree": 0}, "on_each_pair's_order": {"agree": 21, "disagree": 0}, "mean_difference": 9.39, "mean_absolute_difference_as_percent_of_the_mean_size": 14.6, "mean_absolute_difference_in_changes_between_members_as_percent_of_their_mean_size": 7.7}}}]}